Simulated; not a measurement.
{"molecule": "Hf(NH2)", "what": "How amidohafnium ionises, takes up an electron and breaks into ions, in the gas", "formula": "H2HfN", "ligands": {"NH2": "amido"}, "about": "Each species is calculated as one molecule in vacuum, in its lowest form found. Molecules are chosen to fill series, and some have never been made.", "series": ["The ions of M(NH2), in the gas", "The ions of HfX, in the gas", "The ions of HfCpₙ(NH2), in the gas", "The ions of HfFₙ(NH2), in the gas", "The ions of HfClₙ(NH2), in the gas", "The ions of Hf(NH2)ₙ, in the gas", "The ions of Hf(NH2)(NMe2)ₙ, in the gas", "Ions by the loss of NH2 from M(NH2), in the gas", "Ions by the loss of X from HfX, in the gas", "Ions by the loss of NH2 from HfCpₙ(NH2), in the gas", "Ions by the loss of NH2 from HfFₙ(NH2), in the gas", "Ions by the loss of NH2 from HfClₙ(NH2), in the gas", "Ions by the loss of NH2 from Hf(NH2)ₙ, in the gas", "Ions by the loss of NH2 from Hf(NH2)(NMe2)ₙ, in the gas"], "method": {"program": "PySCF 2.15.1, with density fitting. Our own code converges most of its orbitals, by direct minimisation, moves the atoms, and does some of its sums in a faster order.", "structures": "Relaxed in ωB97X-D3(BJ) and def2-TZVP (def2-SVP on C and H past 12 atoms), with core potentials beyond Kr, and with diffuse s and p functions for an anion. Differences of its forces gave the harmonic vibrations. Hirshfeld's charges and spins rest on spherical, spin-restricted Hartree–Fock atoms in their ground configurations, with fractional fillings.", "search": "A neutral's shapes, conformers and spins were searched with the learned potential OrbMol-v2, and then with DFT. Each ion was relaxed in its likely spins, first in def2-SVP, from the neutral's structure, from forms that the potential proposed and, with up to 8 atoms, from stretched and bent ones. It's the lowest form that any start reached, even if its bonds changed. Other isomers weren't searched for, and may lie lower.", "energies": "Differences of single points on those structures, with all electrons and scalar relativity (X2C), in x2c-TZVPPall with diffuse s, p and d functions (on H, x2c-TZVPall with a diffuse s). Each electronic state is the lowest found in ωB97X-D3(BJ), and the other methods start from it. Open shells are unrestricted, and so is a singlet where that was found to lower it. The main method is ωB97M-V, whose VV10 term is added after convergence, and B2GP-PLYP is a double hybrid. Each species has the spin that is lowest in ωB97M-V, unless all three other functionals put another lower. PBE0, and r²SCAN more so, tend to spread a hole or an extra electron too widely, which makes such ions too stable. An anion counts only if it holds its electron, in ωB97M-V and at its own structure, since the energy of one that doesn't depends on the basis.", "CCSD(T)": "On BHandHLYP's determinant of the same state, in x2c-QZVPPall with diffuse s to f functions (on H, x2c-TZVPPall with diffuse s and p). The empty orbitals are cut to the natural ones with fillings over about 10⁻⁴, and MP2 adds the rest. The valence is correlated, with the outer core of groups 1 to 12 and the filled d shell of groups 13 and 14. It isn't extrapolated to a complete basis.", "shared_terms": "Every method's value includes the same spin–orbit shift, from two-component X2C with Boettger's screening, in a split-valence basis, with 30% exact and 70% non-collinear Slater exchange, whose spin part is scaled where a transition metal's spin would otherwise change. In tests that scaling itself lowered a state by up to 0.14 eV (2% of an ionisation energy), and which states had it isn't recorded. The shift can also miss much of a degenerate level's lowering, which matters most in small radicals of heavy metals. Adiabatic values and thresholds are for 0 K, with the same unscaled zero-point energies. Vertical ones have none. An affinity is positive where the anion lies below the neutral.", "neutrals_whose_search_was_refined_in_PBE0-D3(BJ)_in_dft": ["NH2"]}, "checks_against_measurements": ["On 24 measured vertical ionisation energies of transition metals' compounds (d⁰ and d¹⁰ halides and oxides, metallocenes and two carbonyls), ωB97M-V is off by a mean of 0.22 eV (2.3%), which passes the limit of 5% that was set beforehand, as do its trends. It had no case like this one, so this counts as unchecked.", "On 23 measured adiabatic ionisation energies of transition metals' compounds (small oxides, carbonyls, Cp compounds and three monofluorides), ωB97M-V is off by a mean of 0.22 eV (2.9%), which passes the limit of 5% that was set beforehand, as do its trends. It had no case like this one, so this counts as unchecked.", "On 16 measured thresholds of dissociative ionisation (of halomethanes, three hydrides and three carbonyls), ωB97M-V is off by a mean of 0.25 eV (2.1%), which passes the limit of 3% that was set beforehand, as do its trends. It had no case like this one, so this counts as unchecked.", "Vertical affinities and the other thresholds have no check of their own."], "check_of_the_search": "120 of these molecules, of up to 25 atoms, were drawn at random and calculated again from other starts, with twice the search. Of 63 main-group ones, 59 kept their ionisation energies and adiabatic affinity within 0.05 eV (about 0.5% of an ionisation energy), and in 1 a value changed by over 0.2 eV or only one search found the ion. Of 57 with a transition metal, 54 kept their ionisation energies and adiabatic affinity within 0.05 eV (about 0.5% of an ionisation energy), and in none a value changed by over 0.2 eV or only one search found the ion.", "check_in_a_second_code": "Psi4 1.11 repeated ωB97M-V's single points for 56 small molecules drawn at random, from its own first guess and with no search for the electronic state. Of 99 adiabatic ionisation energies and affinities, 88 agree within 0.02 eV (about 0.2% of an ionisation energy, or 1% of an affinity), and 9 differ by over 0.1 eV. In 8 of those Psi4's total energies are the higher, as they would be if it stopped in a higher state. The median difference is 0.3 meV. ", "doubts": ["One determinant may give only part of the spin–orbit lowering of the free Hf, so thresholds that produce it may be too high.", "One determinant may give only part of the spin–orbit lowering of the free Hf⁺, so thresholds that produce it may be too high.", "Some of these results are doubtful; see the notes after them."], "ionisation": {"vertical_ionisation_energy": {"eV": {"ωB97M-V": 6.36, "PBE0-D3(BJ)": 6.36, "r²SCAN-D4": 6.3, "B2GP-PLYP-D3(BJ)": 6.36, "CCSD(T)": 6.4}, "agreement": "They agree on its sign, and span 0.10 eV (2% of ωB97M-V's).", "of_which_eV": {"spin–orbit": 0.11}}, "adiabatic_ionisation_energy": {"eV": {"ωB97M-V": 6.25, "PBE0-D3(BJ)": 6.25, "r²SCAN-D4": 6.21, "B2GP-PLYP-D3(BJ)": 6.27, "CCSD(T)": 6.32}, "agreement": "They agree on its sign, and span 0.11 eV (2% of ωB97M-V's).", "of_which_eV": {"zero-point": 0.02, "spin–orbit": 0.11}}, "the_ion's_relaxation_from_the_neutral's_structure_in_ωB97M-V_eV": -0.13, "the_orbital_that_is_emptied_in_ωB97M-V": {"percent_on": {"Hf 5d": 90, "beyond the free atoms' filled and partly filled shells": 10}, "rms_radius_Å": 1.4, "note": "One of the two states is a broken-symmetry singlet, which can make this orbital too local.", "without_that_electron_it_is_a": "singlet"}}, "attachment": {"notes": ["At the neutral's structure, Hf(NH2)⁻ isn't bound in these calculations, so no vertical affinity is given.", "The lowest form found of Hf(NH2)⁻ doesn't hold its electron in ωB97M-V."]}, "breaking": {"a_threshold_is": "The least energy that an electron has to bring, for two parts at rest in their lowest forms. An ion can appear later than that, since no barrier or rate of breaking is calculated, and attachment happens only at the molecule's resonances, which aren't calculated either. A negative threshold means that the step gives out energy. To break a bond into neutrals or an ion pair, an electron usually has to excite the molecule first, which can take several eV more than the energy given. Only the breaks that are listed were calculated, and another, such as one within a ligand or the loss of H2 or HX, may need less.", "breaks": [{"parts": [{"species": "Hf", "name": "hafnium atom", "spins": {"Hf": "triplet", "Hf⁺": "doublet"}, "in_ωB97M-V_eV": {"adiabatic ionisation energy": 6.46}, "notes": ["No form of Hf⁻ was found that holds its electron and lies less than 1 eV above Hf, in ωB97X-D3(BJ) and without zero-point energy."]}, {"species": "NH2", "name": "amino radical", "spins": {"NH2": "doublet", "NH2⁺": "triplet", "NH2⁻": "singlet"}, "in_ωB97M-V_eV": {"adiabatic ionisation energy": 11.11, "adiabatic electron affinity": 0.67}}], "thresholds": [{"bond dissociation energy at 0 K": "Hf(NH2) → Hf + NH2", "eV": {"ωB97M-V": 4.4, "PBE0-D3(BJ)": 4.37, "r²SCAN-D4": 4.35, "B2GP-PLYP-D3(BJ)": 4.43, "CCSD(T)": 4.45}, "agreement": "They agree on its sign, and span 0.10 eV (2% of ωB97M-V's).", "of_which_eV": {"zero-point": -0.11, "spin–orbit": 0.03}}, {"dissociative ionisation": "e⁻ + Hf(NH2) → Hf⁺ + NH2 + 2 e⁻", "eV": {"ωB97M-V": 10.86, "PBE0-D3(BJ)": 10.94, "r²SCAN-D4": 10.89, "B2GP-PLYP-D3(BJ)": 10.92, "CCSD(T)": 10.88}, "agreement": "They agree on its sign, and span 0.08 eV (1% of ωB97M-V's).", "of_which_eV": {"zero-point": -0.11, "spin–orbit": -0.15}, "dissociation_energy_of_Hf(NH2)⁺_into_these_in_ωB97M-V_eV": 4.61}, {"dissociative ionisation": "e⁻ + Hf(NH2) → Hf + NH2⁺ + 2 e⁻", "eV": {"ωB97M-V": 15.51, "PBE0-D3(BJ)": 15.46, "r²SCAN-D4": 15.43, "B2GP-PLYP-D3(BJ)": 15.51, "CCSD(T)": 15.58}, "agreement": "They agree on its sign, and span 0.15 eV (1% of ωB97M-V's).", "of_which_eV": {"zero-point": -0.17, "spin–orbit": 0.03}, "dissociation_energy_of_Hf(NH2)⁺_into_these_in_ωB97M-V_eV": 9.26}, {"dissociative attachment": "e⁻ + Hf(NH2) → Hf + NH2⁻", "eV": {"ωB97M-V": 3.73, "PBE0-D3(BJ)": 3.83, "r²SCAN-D4": 3.82, "B2GP-PLYP-D3(BJ)": 3.78, "CCSD(T)": 3.73}, "agreement": "They agree on its sign, and span 0.10 eV (3% of ωB97M-V's).", "of_which_eV": {"zero-point": -0.12, "spin–orbit": 0.03}}, {"ion pair": "e⁻ + Hf(NH2) → Hf⁺ + NH2⁻ + e⁻", "eV": {"ωB97M-V": 10.19, "PBE0-D3(BJ)": 10.4, "r²SCAN-D4": 10.36, "B2GP-PLYP-D3(BJ)": 10.27, "CCSD(T)": 10.16}, "agreement": "They agree on its sign, and span 0.24 eV (2% of ωB97M-V's).", "of_which_eV": {"zero-point": -0.12, "spin–orbit": -0.15}}]}], "notes": ["In ωB97M-V the lowest dissociative ionisation here is e⁻ + Hf(NH2) → Hf⁺ + NH2 + 2 e⁻, at 10.86 eV. It's the lowest in the other methods too."]}, "structures": [{"species": "Hf(NH2)", "spin": "doublet", "⟨S²⟩_in_ωB97M-V": 0.76, "spins_relaxed": ["doublet", "quartet"], "starts_relaxed": {"by the learned potential": 34, "by DFT": 10}, "in_ωB97X-D3(BJ)": {"parts": [{"part": "Hf", "count": 1, "Hirshfeld_charge_e": 0.17, "Hirshfeld_spin": 0.99}, {"part": "NH2", "count": 1, "distances_Å": {"Hf–N": 1.996}, "Hirshfeld_charge_e": -0.17, "Hirshfeld_spin": 0.01}], "zero_point_energy_eV": 0.63, "harmonic_wavenumbers_cm⁻¹": "388 437 637 1521 3542 3638", "atoms_Å": "Hf 0.000 0.000 0.000; N 0.775 0.226 1.825; H 0.622 1.027 2.427; H 1.382 -0.441 2.287"}}, {"species": "Hf(NH2)⁺", "spin": "singlet", "⟨S²⟩_in_ωB97M-V": 0.18, "spins_relaxed": ["singlet", "triplet"], "electronic_energies_of_other_low_spins_over_this_one_eV": {"triplet": {"ωB97M-V": 0.55, "PBE0-D3(BJ)": 0.27, "r²SCAN-D4": 0.18, "B2GP-PLYP-D3(BJ)": 0.39}}, "starts_relaxed": {"by the learned potential": 20, "by DFT": 6}, "in_ωB97X-D3(BJ)": {"parts": [{"part": "Hf", "count": 1, "Hirshfeld_charge_e": 0.97, "Hirshfeld_spin": 0.0}, {"part": "NH2", "count": 1, "distances_Å": {"Hf–N": 1.916}, "Hirshfeld_charge_e": 0.03, "Hirshfeld_spin": 0.0}], "zero_point_energy_eV": 0.645, "harmonic_wavenumbers_cm⁻¹": "442 622 743 1517 3497 3585", "atoms_Å": "Hf 0.000 0.000 0.000; N 0.738 0.233 1.753; H 0.588 1.042 2.353; H 1.343 -0.436 2.227"}}], "notes_on_the_results": {"doubts": ["In ωB97M-V, Hf(NH2)⁺ is a mixture of spins (⟨S²⟩ is 0.18, against 0.00 for a pure singlet), and no energy is corrected for that.", "In ωB97M-V, Hf⁺ is a mixture of spins (⟨S²⟩ is 0.91, against 0.75 for a pure doublet), and no energy is corrected for that.", "In ωB97M-V, Hf(NH2)⁺ at the neutral's structure is a mixture of spins (⟨S²⟩ is 0.25, against 0.00 for a pure singlet), and no energy is corrected for that."]}, "run_times": ["search over shapes, conformers and spins, with the learned potential OrbMol-v2 (4 atoms): 16 s on 4 vCPUs (AMD EPYC).", "ωB97X-D3(BJ) relaxations of a neutral species, with its vibrations, and its single points in four functionals and with spin–orbit coupling, and its ions at that structure, its Hartree–Fock orbitals and its dipole in small fields, in PySCF, 3 runs (1 to 4 atoms): 36 to 511 s each on 4 vCPUs (AMD EPYC).", "CCSD(T) in a quadruple-zeta basis, in PySCF, 7 runs (1 to 4 atoms): 9 to 152 s each on 4 vCPUs (AMD EPYC, Intel Xeon).", "search over the ions' shapes, conformers and spins, with the learned potential OrbMol-v2, 2 runs (3 to 4 atoms): 16 s each on 4 vCPUs (AMD EPYC).", "ωB97X-D3(BJ) relaxations of a cation, with its vibrations, and its single points in four functionals and with spin–orbit coupling, in PySCF, 3 runs (1 to 4 atoms): 22 to 187 s each on 4 vCPUs (AMD EPYC, Intel Xeon).", "ωB97X-D3(BJ) relaxations of an anion, in PySCF, 2 runs (1 to 4 atoms): 20 to 341 s each on 4 vCPUs (AMD EPYC, Intel Xeon).", "ωB97X-D3(BJ) relaxations of an anion, with its vibrations, and its single points in four functionals and with spin–orbit coupling, in PySCF (3 atoms): 26 s on 4 vCPUs (AMD EPYC).", "a repeat of two charges' ωB97M-V single points, for the orbital between them, in PySCF (4 atoms): 54 s on 4 vCPUs (AMD EPYC)."]}